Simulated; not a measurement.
{"formula": "Rb4VSe4", "space_group": "P4_2/nmc", "property": "refractive index and optical absorption", "method": {"name": "r²SCAN+rVV10 by independent particles, moved to HSE06's gap, without excitons, local fields, phonons or spin–orbit coupling", "program": "dft", "known_error": "We have no test on magnets, and in our tests on 54 other crystals with direct gaps over 1.2 eV, it missed the refractive index measured below the gap by 3% on average."}, "notes": ["HSE06 can open a false gap in a magnetic chalcogenide, pnictide or intermetallic compound of V, Cr, Fe, Co or Ni that is really a metal, or make a real gap far too wide: in one of our tests three times the measured one.", "The onsets share the error of HSE06's gap. In our tests on 44 magnetic insulators of 3d metals, HSE06 missed the measured gap, mostly an edge of absorption, by 0.7 eV on average, and was usually too wide.", "The remaining notes are on the crystal's structure and ground state.", "Without a U, the gap in r²SCAN+rVV10 of a compound with moments on an open d shell can be several times too narrow.", "r²SCAN+rVV10 can choose the wrong magnetic order, or give one to a crystal that really has none."], "caution": "Some of these results are doubtful; see the notes after them.", "values": {"refractive_index_at_long_wavelengths": 1.97, "electronic_permittivity": 3.88, "refractive_index_at_589_nm": 2.05, "refractive_index_at_589_nm_by_polarisation": {"across c": 2.04, "along c": 2.05}, "birefringence_at_long_wavelengths": 0.006, "birefringence_at_589_nm": 0.012, "abbe_number": null, "onset_of_direct_absorption_at_1_per_μm_eV": 1.94, "onset_above_band_gap_eV": 0.06, "onset_of_direct_absorption_at_10_per_μm_eV": 3.09, "direct_absorption_at_589_nm_per_μm": 0.66, "efficiency_of_an_ideal_solar_cell_0.5_μm_thick_by_direct_absorption_percent": 12.7}, "structure": {"origin_choice": 2, "cell": {"a": 9.464, "c": 7.148}, "sites": [["Rb", "8g", 0.25, 0.0272, 0.595], ["V", "2a", 0.75, 0.25, 0.75], ["Se", "8g", 0.25, 0.5407, 0.0724]], "relaxed_in": "r²SCAN+rVV10", "starting_structure": "a guess, made by putting other elements into another crystal's structure, and relaxing or resizing it with learned potentials"}, "ground_state": {"method": "r²SCAN+rVV10", "program": "dft", "energy_above_hull_meV_per_atom": 0, "magnetic_order": "ferromagnetic", "kind_of_order_is_decided_in_this_method": false}, "notes_on_the_results": {"notes": ["Every transition is moved up by 1.49 eV, which makes the least direct gap 1.91 eV, as in HSE06. The band gap in HSE06 is 1.88 eV, and without phonons nothing is absorbed between the two.", "The transition across r²SCAN+rVV10's least direct gap, at Γ, is forbidden or nearly so: its Kane energy 2|p|²/m is under 0.01 eV. The first transition at that point whose mean Kane energy is 1 eV or more lies 2.37 eV higher.", "The polarisations' onsets lie close together: their spread, from where one reaches 1 per μm to where all do, is 0.01 eV.", "Up to 9 eV, the mean ε₂, smoothed by 0.1 eV, has 5 peaks, of which the lowest in energy and the most prominent are 0.69 at 2.7 eV, 2.0 at 3.2 eV, 3.7 at 4.2 eV and 4.3 at 6.7 eV.", "Light of 589 nm lies above the direct gap, so the index there is the real part of a complex one, which we haven't tested and which can change fast with the wavelength. The mean index rises by 0.1819 from 656 to 486 nm, for an Abbe number of 5.8, which doesn't count, since the crystal absorbs at or near those wavelengths.", "Sunlight (AM1.5G) offers 17.4 mA/cm² above the band gap of 1.88 eV, of which a film 500 nm thick on a mirror, with no reflection at its front, absorbs 8.8. With only the radiative loss of a perfect absorber with that gap, a film's efficiency would be 12.7%. That is as uncertain as the absorption near the edge.", "The shift exceeds the gap that it corrects, so the strength of the absorption near the edge is uncertain. Where that absorption is strong, the index is uncertain too, even at long wavelengths. In a magnet one shift for all transitions is crude, and those within an ion's own shell, which colour many such crystals, are missing.", "The remaining notes are on the crystal's structure and ground state.", "The magnetic order is undecided, since the lowest states are too close to rank with confidence. The spins lie 7.1 Å or more apart and hardly couple, so they would be paramagnetic at all but the lowest temperatures.", "The gap depends on the order: in r²SCAN+rVV10 and on the same k-points, another state, with opposed spins and no net moment, has a gap that is 0.06 eV wider."]}, "run_times": {"this_property": ["HSE06 single point with band energies (18 atoms, 3×3×3 k-mesh, bands at 8 k-points, spin-polarised): 70 s on 32 vCPUs (Intel Xeon).", "r²SCAN+rVV10 single point with independent-particle optics (18 atoms, 64 k-points, 233 bands, k·p interpolation between the k-points, spin-polarised): 98 s on 16 vCPUs (Intel Xeon).", "r²SCAN+rVV10 single point with independent-particle optics (18 atoms, 64 k-points, 1 k-point for the optics, 35 empty bands, spin-polarised): 56 s on 16 vCPUs (Intel Xeon).", "Together these used 78 vCPU-minutes."]}}